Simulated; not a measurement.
{"formula": "HgIrBr6", "space_group": "C2/m", "property": "band gap", "method": {"name": "HSE06, without phonons or spin–orbit coupling", "program": "The DFT code (and the DFT code for the ground state's spin–orbit coupling)", "known_error": "In our one test on a magnet of a 4d or 5d metal HSE06's gap was about 2 eV wider than the measured one, and in 44 magnetic insulators of 3d metals it missed by 0.7 eV on average."}, "notes": ["Whether the gap is direct is judged in the zone of the magnetic cell, which is twice as large as the crystal's primitive cell and folds its bands.", "HSE06 with spin–orbit coupling isn't set up here for magnets.", "Spin–orbit coupling, which is left out, may change this gap.", "An atomic sphere holds only a third to three quarters of a 4d or 5d ion's spin.", "The remaining notes are on the crystal's structure and ground state.", "The ground state's two gaps alone don't show whether spin–orbit coupling has inverted the bands.", "Without a U, r²SCAN+rVV10 can turn an insulating oxide or halide with moments into a metal.", "The magnetic orders were compared without spin–orbit coupling, which is strong on Ir, and can change which is lowest.", "r²SCAN+rVV10 can give a metal moments that are too large, or that the real one lacks, and can choose the wrong order."], "caution": "The crystal's structure or ground state is in some doubt; see the notes after the results.", "values": {"band_gap_eV": 0.76, "gap_type": "indirect", "least_direct_gap_eV": 0.87, "band_gap_with_spin_orbit_eV": null, "sizes_of_the_largest_moments_within_atomic_spheres_μB": {"Ir": 0.51, "Br": 0.11}}, "structure": {"cell": {"a": 6.858, "b": 10.829, "c": 6.601, "beta": 110.96}, "sites": [["Hg", "2a", 0, 0, 0], ["Ir", "2d", 0, 0.5, 0.5], ["Br", "4i", 0.2851, 0, 0.7263], ["Br", "8j", 0.2249, 0.3374, 0.7342]], "relaxed_in": "r²SCAN+rVV10", "starting_structure": "a calculated one from the Alexandria database"}, "ground_state": {"method": "r²SCAN+rVV10", "program": "The DFT code, and the DFT code for spin–orbit coupling, in r²SCAN's locally collinear form", "energy_above_hull_meV_per_atom": 55, "band_gap_eV": 0.0, "band_gap_with_spin_orbit_eV": 0.25, "magnetic_order": "antiferromagnetic"}, "notes_on_the_results": {"notes": ["The structure was relaxed as a metal's, since r²SCAN+rVV10 leaves it no gap.", "The remaining notes are on the crystal's structure and ground state.", "In its magnetic order, a distortion strains the crystal by up to 0.2% and shifts atoms by up to 0.03 Å, which is averaged out in the structure that is given.", "Spin–orbit coupling takes the ground state's largest spin moment from 0.38 to 0.04 μB.", "The run with the coupling has a gap of 0.25 eV, and the ground state has none without it, where one under 0.05 eV counts as none. The spins' common axis was held where it started, and another may be lower in energy.", "With spin–orbit coupling, Ir's spin density can point many ways within each atom, and r²SCAN has no unique form for that. The run with it takes the locally collinear form, which follows the spin's direction at each point. The gap and Ir's spin can depend strongly on that choice, and on the code. The projected form, which is the DFT code's default and takes only the spin along one axis, tends to give narrower gaps, and the multicollinear form wider ones. None is known to be the most accurate."]}, "run_times": {"this_property": ["HSE06 single point with band energies, 3 runs (16 atoms, 32 k-points, spin-polarised): from 38 s to 43 s (both of those: bands at 6 k-points) on 32 vCPUs (AMD EPYC), summing to 2.0 min.", "PBEsol+U single point, 6 runs (16 atoms, 8 k-points, spin-polarised): 9 to 14 s each on 4 vCPUs (Intel Xeon), summing to 72 s.", "PBEsol+U search for the lowest filling of the orbitals (16 atoms, 8 k-points, spin-polarised, light settings): 91 s on 4 vCPUs (Intel Xeon).", "Together these used 76 vCPU-minutes."]}}